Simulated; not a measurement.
{"formula": "NiFeNbO4F2", "space_group": "Pm", "property": "magnetic ground state among collinear orders", "method": {"name": "r²SCAN+U (U = 2.4 eV on Ni and 2.5 eV on Fe)", "program": "dft", "known_error": "On oxides and halides with a U in our tests, it told rightly whether a magnet has a net moment or is an antiferromagnet in 158 of 184, missed measured ordered moments by 0.3 μB on average, and gave an order to 10 of 11 that really have none. Its competing phases and elements may have used one too. Put on one zero, their energies agreed within 0.13 meV per atom in nine of ten, but about one magnetic run in fifty ended in another state."}, "notes": ["The moments are spins alone, and a site's is that within a sphere whose radius is about 0.4 of its atom's shortest bond.", "A label such as Ni1 counts that element's sites, in the structure's order.", "In our tests on oxides, the gap in r²SCAN with a U missed measured ones by 0.5 eV on average, and was about as often too wide as too narrow."], "caution": "Some of these results are doubtful; see the notes after them.", "structure": {"cell": {"a": 4.686, "b": 3.07, "c": 14.023, "beta": 90.35}, "sites": [["Ni", "1a", 0, 0, 0], ["Ni", "1b", 0.4931, 0.5, 0.8321], ["Fe", "1a", 0.9708, 0, 0.6538], ["Fe", "1a", 0.9786, 0, 0.3204], ["Nb", "1b", 0.4832, 0.5, 0.1567], ["Nb", "1b", 0.4764, 0.5, 0.4912], ["O", "1a", 0.3005, 0, 0.2295], ["O", "1a", 0.2993, 0, 0.5651], ["O", "1a", 0.69, 0, 0.1017], ["O", "1a", 0.6852, 0, 0.4361], ["O", "1b", 0.1903, 0.5, 0.3996], ["O", "1b", 0.2021, 0.5, 0.0633], ["O", "1b", 0.7922, 0.5, 0.2669], ["O", "1b", 0.7918, 0.5, 0.6], ["F", "1a", 0.2948, 0, 0.8932], ["F", "1a", 0.6967, 0, 0.7649], ["F", "1b", 0.1833, 0.5, 0.7299], ["F", "1b", 0.7973, 0.5, 0.9303]], "relaxed_in": "r²SCAN+U (U = 2.4 eV on Ni and 2.5 eV on Fe)", "starting_structure": "a calculated one from the Materials Project"}, "values": {"magnetic_order": "antiferromagnetic", "kind_of_order_is_decided_in_this_method": true, "net_moment_μB_per_formula_unit": 0.0, "site_moments_μB": {"Ni1": [1.72, -1.72], "Ni2": [1.75, -1.75], "Fe1": [3.93, -3.93], "Fe2": [3.91, -3.91], "O1": [0.07, -0.07], "O2": [0.07, -0.07], "F2": [0.05, -0.05]}, "list_of_orders": [{"order": "spins opposed in all of the Ni1–Ni1 pairs at 3.07 Å, half of the Ni1–Ni2 pairs at 3.67 Å, half of the Fe1–Ni2 pairs at 3.71 Å, half at 3.81 Å, none of the Fe2–Ni1 pairs at 4.50 Å, none of the Fe1–Fe2 pairs at 4.68 Å and all of the Fe1–Ni1 pairs at 4.86 Å", "energy_meV_per_magnetic_atom": -33}, {"order": "the ground state's order (spins opposed in all of the Ni1–Ni1 pairs at 3.07 Å, half of the Ni1–Ni2 pairs at 3.67 Å, half of the Fe1–Ni2 pairs at 3.71 Å, half at 3.81 Å, none of the Fe2–Ni1 pairs at 4.50 Å, none of the Fe1–Fe2 pairs at 4.68 Å and none of the Fe1–Ni1 pairs at 4.86 Å)", "energy_meV_per_magnetic_atom": -33}, {"order": "spins opposed in all of the Ni1–Ni1 pairs at 3.07 Å, half of the Ni1–Ni2 pairs at 3.67 Å, half of the Fe1–Ni2 pairs at 3.71 Å, half at 3.81 Å, all of the Fe2–Ni1 pairs at 4.50 Å, none of the Fe1–Fe2 pairs at 4.68 Å and all of the Fe1–Ni1 pairs at 4.86 Å", "energy_meV_per_magnetic_atom": -32}, {"order": "Fe opposed to Ni (spins opposed in none of the Ni1–Ni1 pairs at 3.07 Å, none of the Ni1–Ni2 pairs at 3.67 Å, all of the Fe1–Ni2 pairs at 3.71 Å, all at 3.81 Å, all of the Fe2–Ni1 pairs at 4.50 Å, none of the Fe1–Fe2 pairs at 4.68 Å and all of the Fe1–Ni1 pairs at 4.86 Å)", "energy_meV_per_magnetic_atom": -13.5}, {"order": "parallel spins", "energy_meV_per_magnetic_atom": 0}]}, "ground_state": {"method": "r²SCAN+U", "program": "dft", "energy_above_hull_meV_per_atom": 33}, "notes_on_the_results": {"notes": ["By their coarse meshes of k-points, the list's energies can be several meV off.", "Spins are opposed in all of the Fe1–Fe1 pairs at 3.07 Å and in all of the Fe2–Fe2 pairs at 3.07 Å. The spins form (010) layers 1.5 Å apart, two up and two down.", "This is the lowest state found from 41 collinear starts. The list's distances and energies, per Ni or Fe atom, are from rougher runs with fewer k-points, on the structure relaxed from parallel spins. With the two compared states relaxed and with the full k-points, this state lies 36 meV per Ni or Fe atom below parallel spins. The order that is lowest in the list has no final run to set against this one, so the pattern of the opposed spins is in doubt. The list leaves out further states, from −32 up."]}}